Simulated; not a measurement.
{"series": "dmap* (dmap is 1-dimethylamino-2-propoxide, C5H12NO), on the clean faces of conductors", "what_changes": "the face", "about": "These values are gathered from the members' own records, and the series may have further members that aren't given here. A pair of members is compared in the methods that have both. The methods disagree on it if two put it in opposite orders, each by more than any stated margin, and it's otherwise too close to tell if one is within that margin. Signs are counted likewise. A percentage is null where the mean size is within the margin. Agreement between methods doesn't show that they're right.", "quantities": [{"quantity": "the energy of 5 CH4(g) + H2O(g) + NH3(g) → dmap* + 6.5 H2(g), in eV", "methods_and_checks": ["Plane-wave PAW DFT. rev-vdW-DF2 made the structures and vibrations, from starts that learned potentials proposed, and r²SCAN+rVV10, optB88-vdW and RPBE are single points on those structures. optB88-vdW is close kin to rev-vdW-DF2, so their agreement shows little, and RPBE has no dispersion, so it binds large fragments too weakly. A star marks what is adsorbed. Each fragment is alone in its cell on a clean face, where a film that grows is crowded and rough. Energies are electronic, with no zero-point energy unless they say so. Against 9 binding energies of H, O and small molecules on Ru, Rh and Ir, derived from measurements, the mean absolute error was 0.33 eV (29% of the mean size) in rev-vdW-DF2, 0.49 (43%) in r²SCAN+rVV10, 0.33 (29%) in optB88-vdW and 0.29 (25%) in RPBE. In rev-vdW-DF2, all of them were too strong. RPBE's error is mostly that of NH₃ and two alkanes, which it binds too weakly or not at all. In rev-vdW-DF2, 7 differences between them of over 0.2 eV (0.61 on average) were 25% off, and 100% had the right sign. So rev-vdW-DF2 missed our pass mark (0.2 eV and 25%, with differences under 50% off and 85% right in sign). Trends between faces are barely tested. No measured case had a halogen, a precursor or a large ligand, or was on Mo or a compound."], "members": [{"member": "Cu(111)", "rev-vdW-DF2": 3.64, "r²SCAN+rVV10": 3.73, "optB88-vdW": 3.44, "RPBE": 6.39}, {"member": "Ni(111)", "rev-vdW-DF2": 3.11, "r²SCAN+rVV10": 3.11, "optB88-vdW": 2.92, "RPBE": 5.98}, {"member": "NiAl(100)", "rev-vdW-DF2": 1.82, "r²SCAN+rVV10": 2.21, "optB88-vdW": 1.63, "RPBE": 4.29}, {"member": "NiAl(110)", "rev-vdW-DF2": 2.96, "r²SCAN+rVV10": 3.4, "optB88-vdW": 2.74, "RPBE": 5.55}, {"member": "NiSi(010)", "rev-vdW-DF2": 2.33, "r²SCAN+rVV10": 2.52, "optB88-vdW": 2.19, "RPBE": 5.02}, {"member": "NiSi(111)", "rev-vdW-DF2": 2.39, "r²SCAN+rVV10": 2.7, "optB88-vdW": 2.22, "RPBE": 4.93}, {"member": "NiSi₂(111)", "rev-vdW-DF2": 2.63, "r²SCAN+rVV10": 2.97, "optB88-vdW": 2.47, "RPBE": 5.08}, {"member": "Ni₂Al₃(10-11)", "rev-vdW-DF2": 1.88, "r²SCAN+rVV10": 2.32, "optB88-vdW": 1.68, "RPBE": 4.23}, {"member": "δ-Ni₂Si(100)", "rev-vdW-DF2": 2.61, "r²SCAN+rVV10": 2.89, "optB88-vdW": 2.46, "RPBE": 5.24}, {"member": "η₂-CuAl(001)", "rev-vdW-DF2": 2.14, "r²SCAN+rVV10": 2.63, "optB88-vdW": 1.89, "RPBE": 4.57}, {"member": "θ-CuAl₂(001)", "rev-vdW-DF2": 2.07, "r²SCAN+rVV10": 2.34, "optB88-vdW": 1.87, "RPBE": 4.5}, {"member": "θ-CuAl₂(101)", "rev-vdW-DF2": 2.39, "r²SCAN+rVV10": 2.83, "optB88-vdW": 2.16, "RPBE": 4.86}], "agreement": {"margin": 0.05, "all methods but RPBE": {"on_each_member's_sign": {"agree": 12, "disagree": 0}, "on_each_pair's_order": {"agree": 57, "disagree": 3, "too_close_to_tell": 6}}, "all methods": {"on_each_member's_sign": {"agree": 12, "disagree": 0}, "on_each_pair's_order": {"agree": 57, "disagree": 7, "too_close_to_tell": 2}}, "r²SCAN+rVV10 against rev-vdW-DF2": {"on_each_member's_sign": {"agree": 12, "disagree": 0}, "on_each_pair's_order": {"agree": 61, "disagree": 2, "too_close_to_tell": 3}, "mean_difference": 0.307, "mean_absolute_difference_as_percent_of_the_mean_size": 12.3, "mean_absolute_difference_in_changes_between_members_as_percent_of_their_mean_size": 28.3}, "optB88-vdW against rev-vdW-DF2": {"on_each_member's_sign": {"agree": 12, "disagree": 0}, "on_each_pair's_order": {"agree": 60, "disagree": 0, "too_close_to_tell": 6}, "mean_difference": -0.192, "mean_absolute_difference_as_percent_of_the_mean_size": 7.7, "mean_absolute_difference_in_changes_between_members_as_percent_of_their_mean_size": 6.3}, "RPBE against rev-vdW-DF2": {"on_each_member's_sign": {"agree": 12, "disagree": 0}, "on_each_pair's_order": {"agree": 61, "disagree": 3, "too_close_to_tell": 2}, "mean_difference": 2.56, "mean_absolute_difference_as_percent_of_the_mean_size": 102.3, "mean_absolute_difference_in_changes_between_members_as_percent_of_their_mean_size": 28.9}}}]}